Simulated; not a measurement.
{"formula": "MoO3", "space_group": "Pna2_1", "property": "point defect", "of": {"defect": "Sb on Mo's site"}, "method": {"name": "r²SCAN supercell at one k-point, searched from several starting structures in PBEsol, corrected for its size, and set against HSE06's band edges", "program": "VASP 6.6.1, with our DFT code for the band edges and the permittivity, and pydefect 0.10.1 for the correction", "known_error": "Twenty-four acceptors' levels were 0.26 eV from measured ones on average, and mostly too deep; formation energies were 0.5 eV off for Schottky and Frenkel pairs, nearly all in halides, and a like calculation of neutral oxygen vacancies was 0.8 eV off."}, "notes": ["Charges from +3 to −1 were calculated, in a supercell of 64 atoms whose images lie 10.6 Å apart. There, at one mean-value k-point, away from Γ, VASP relaxed 14 defect structures with PBEsol, and then, with r²SCAN, the best at each charge that the defect held. A relaxation stops, often at its first step in the second functional, once it is predicted to gain under 4 meV more in the first or 8 meV in the second, and that gain is counted. One that runs out of steps may have up to 50 meV left. The size correction (after Kumagai and Oba) uses a static permittivity of 10 to 125 by axis.", "The remaining notes are on the crystal's structure and ground state.", "The gap in r²SCAN is typically 20 to 30% too narrow, by our tests."], "caution": "Some of these results are doubtful; see the notes after them.", "structure": {"cell": {"a": 5.587, "b": 5.423, "c": 7.164}, "sites": [["Mo", "4a", 0.0834, 0.006, 0], ["O", "4a", 0.0083, 0.9309, 0.2479], ["O", "4a", 0.1987, 0.2867, 0.4594], ["O", "4a", 0.2512, 0.7711, 0.5362]], "relaxed_in": "r²SCAN", "starting_structure": "a calculated one from the Alexandria database"}, "values": {"host_band_gap_eV": 3.08, "stable_charges": null, "transition_levels": [{"charges": "+2/+1", "above_valence_band_eV": null, "below_conduction_band_eV": null}, {"charges": "+1/-1", "above_valence_band_eV": null, "below_conduction_band_eV": null}], "formation_energy_with_fermi_level_at_valence_band_top_eV": {"+2": -0.23, "+1": null, "0": 2.48, "-1": 3.56}, "formation_energy_with_fermi_level_in_mid_gap_eV": null, "growth_for_these_energies": {"favours_the_defect": "most", "chemical_potentials_from_elements_at_0_K_eV": {"Sb": -2.3, "Mo": -4.98}, "in_equilibrium_with": ["O₂ gas at 1000 K and 1 bar", "solid SbO₂ from the Materials Project"]}, "unpaired_electrons": {"+2": 1, "+1": 0, "-1": 0}, "capture_of_a_carrier": {"charge_before": 0, "captures": "electron", "zero_phonon_line_eV": 2.0, "relaxation_energy_eV": 1.14, "mean_phonon_energy_meV": 50, "huang_rhys_factor": 22.5, "classical_barrier_to_nonradiative_capture_eV": 0.16, "emission_peak_if_radiative_eV": 0.86, "emission_width_at_300_K_eV": 0.65}}, "ground_state": {"method": "r²SCAN", "program": "our DFT code", "energy_above_hull_meV_per_atom": 0, "magnetic_order": "none"}, "notes_on_the_results": {"notes": ["Aligned by the mean electrostatic potential, HSE06's valence-band top lies 0.65 eV below r²SCAN's, and its conduction-band bottom 0.24 eV above r²SCAN's, whose gap is 2.19 eV with the supercell's settings. Unless it is said below, a deep level stays put while those edges move, so its depth changes by that edge's shift.", "It isn't clear whether one of its orbitals shifts with a band edge from r²SCAN to HSE06, which leaves its level (+3/+2) unsettled.", "At a charge of −1, it has 6 O at 1.90 to 2.13 Å, where Mo had 6 O at 1.73 to 2.26 Å. At a charge of +2, with one unpaired electron and 92% of the atoms' spin on two O, it has 6 O at 1.90 to 2.13 Å, where Mo had 4 O at 1.73 to 1.91 Å, and lies 0.7 Å off the site, and one O atom has moved 1.2 Å off its site. At a charge of +3, it has 6 O at 1.90 to 2.13 Å, where Mo had 4 O at 1.73 to 1.91 Å, and lies 0.7 Å off the site, and one O atom has moved 1.0 Å off its site.", "At a charge of 0 the defect can capture an electron from the conduction-band bottom, which frees 2.00 eV. The atoms then move, by 2.8 amu^½ Å in mass-weighted distance, and give 1.14 eV to phonons, so the emission peaks at 0.86 eV. Of that relaxation, 0.33 eV is the correction for the cell's size, mostly for the ions' polarisation beyond it. The motion and its forces are only those within the cell. By the forces that set off that motion, the phonons' mean energy is 50 meV, and so the Huang–Rhys factor is 23. That makes the band 0.56 eV wide at half its height in the cold, and 0.65 eV at 300 K. The two states' parabolas cross 0.16 eV up, which is the classical barrier to capture without light. Any error in HSE06's gap passes into these energies. This capture is at the level (0/−1), 1.08 eV above the valence-band top and 2.00 eV below the conduction-band bottom. That isn't among the levels above, since the state at a charge of 0 misses being stable by 0.18 eV where it comes nearest. In that state, with one unpaired electron and 79% of the atoms' spin on two O, it has 6 O at 1.92 to 2.05 Å, where Mo had 4 O at 1.73 to 1.91 Å. Stiff modes rule the phonons' mean energy, so the Huang–Rhys factor is a lower bound. In our tests in GaN, this method's emission peaks were 0.15 to 0.9 eV too low.", "The energy at a charge of +3 turns on whether one of its orbitals shifts with a band edge from r²SCAN to HSE06, so neither that nor its levels are settled. The closed shell at a charge of +1 came out unstable beside a stable open one, from whose structure it wasn't started. So a lower form or spin of it may have been missed, and its energy and levels aren't settled. That charge may be the lowest in mid-gap, so the energy there isn't settled. Whether a charge more positive than +2 is stable isn't known, since that turns on an energy that this method can't give.", "These numbers aren't settled, and are only for information. The charges that came out stable are +3, +2 and −1. With the Fermi level at the valence-band top, the formation energy came out at −0.25 eV at a charge of +3 and 1.15 eV at +1. Counted from the valence-band top, the runs put the level (+3/+2) at 0.02 eV and the level (+2/−1) at 1.26 eV. In mid-gap the formation energy came out at 2.02 eV.", "O₂ is taken as no richer than at 1000 K and 1 bar, and all else is at 0 K. With the Fermi level less than 0.11 eV above the valence-band top its energy is below zero, so it would form until it had pushed the Fermi level back.", "Its structure at a charge of +1 isn't described here, and may differ by bonds that are broken or made. This Sb has no valence electron left to give once the defect's charge is −1, so at +3 the further holes are on the host's atoms, some of which may have formed a new bond. Only the nearest neighbours are listed, so longer bonds may be left out. In such a compound of Mo, HSE06's gap may be too wide as well as too narrow, and the levels' depths err with it. The edges' error also passes into the formation energies of charged states, and of those with a shallow or localised carrier."]}, "run_times": {"this_property": ["Our DFT code, r²SCAN single point (16 atoms, 48 k-points): 8 s on 4 vCPUs (AMD EPYC).", "Our DFT code, HSE06 single point with band energies (16 atoms, 54 k-points, bands at 3 k-points): 83 s on 16 vCPUs (AMD EPYC).", "Our DFT code, r²SCAN single point with band energies (16 atoms, 96 k-points, bands at 4 k-points): 16 s on 4 vCPUs (AMD EPYC).", "Our DFT code, r²SCAN DFPT Γ-point phonons, permittivity and Born charges with their ground state (16 atoms, 72 k-points, further k-points of its own for the field's response): 51 s on 16 vCPUs (AMD EPYC).", "Our DFT code, r²SCAN DFPT Γ-point phonons with their ground state (16 atoms, 280 k-points): 91 s on 16 vCPUs (AMD EPYC).", "pydefect, finite-size charge corrections, 17 runs: 2 to 3 s each on 4 vCPUs (AMD EPYC), summing to 47 s.", "Its runs, timed or not, include those on the perfect crystal, and any on an element, but not those behind its hull of competing phases."]}}